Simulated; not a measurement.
{"series": "H₂ splitting across the bonds of amorphous HfSiO₄", "what_changes": "the bond", "about": "These values are gathered from the members' own records, and the series may have further members that aren't given here. A pair of members is compared in the methods that have both. The methods disagree on it if two put it in opposite orders, each by more than any stated margin, and it's otherwise too close to tell if one is within that margin. Signs are counted likewise. A percentage is null where the mean size is within the margin. Agreement between methods doesn't show that they're right.", "quantities": [{"quantity": "the lowest top over the free gas, in eV", "methods_and_checks": ["Plane-wave PAW DFT in VASP 6.6.1, at Γ, in periodic amorphous cells with no surface, which a learned potential quenched or annealed and DFT relaxed. The learned potential PET-MAD searched the bonds, and r²SCAN+rVV10 repeated a few. The other methods are single points at its structures. A molecule H–Y splits across a bond M–X, to give M–Y and X–H. It reacts, with no second one to help it, and energies have no zero-point term. A top is a path's highest saddle, and its barrier counts from the lowest minimum found before it, inside the film. A lowest value is among the few bonds that DFT repeated, and a typical one is a mean over about three near the potential's median. Energies over the free gas include the strain of making room in a cell of fixed volume, which a surface would spare, and which can outweigh the bonds' own energies in a dense film or for a large molecule. At a metal, Y usually ends among several cations, of which M is only one and needn't be the nearest, so a film's different bonds can give much the same products. In a silicate X may have no second Si, so that the reaction there cuts no bridge between two Si. These reactions missed our thin check against measurements: the lowest energies of reaction were about 1.1 eV (530%) too low, the measured ones lay between our lowest and typical ones, and one of three orders was wrong. In small molecules all four functionals put such tops about 0.2 eV (15%) under CCSD(T)'s, so their agreement doesn't bound the error. A typical value is also unsure by about 0.2 eV (11 to 27%), from the choice of bonds. In films with a metal, a harder search moved values by up to 0.4 eV (about half their size), and a large molecule's typical ones by far more."], "members": [{"member": "Hf–O", "note": "M and X stay bonded.", "r²SCAN+rVV10": 0.95, "r²SCAN": 1.06, "rev-vdW-DF2": 1.0, "PBE0-D3(BJ)": 0.91}, {"member": "Si–O", "note": "M and X stay bonded.", "r²SCAN+rVV10": 1.46, "r²SCAN": 1.58, "rev-vdW-DF2": 1.44, "PBE0-D3(BJ)": 1.43}], "agreement": {"margin": 0.1, "all methods": {"on_each_member's_sign": {"agree": 2, "disagree": 0}, "on_each_pair's_order": {"agree": 1, "disagree": 0}}, "r²SCAN against r²SCAN+rVV10": {"on_each_member's_sign": {"agree": 2, "disagree": 0}, "on_each_pair's_order": {"agree": 1, "disagree": 0}, "mean_difference": 0.115, "mean_absolute_difference_as_percent_of_the_mean_size": 9.5, "mean_absolute_difference_in_changes_between_members_as_percent_of_their_mean_size": 2.0}, "rev-vdW-DF2 against r²SCAN+rVV10": {"on_each_member's_sign": {"agree": 2, "disagree": 0}, "on_each_pair's_order": {"agree": 1, "disagree": 0}, "mean_difference": 0.015, "mean_absolute_difference_as_percent_of_the_mean_size": 2.9, "mean_absolute_difference_in_changes_between_members_as_percent_of_their_mean_size": 13.7}, "PBE0-D3(BJ) against r²SCAN+rVV10": {"on_each_member's_sign": {"agree": 2, "disagree": 0}, "on_each_pair's_order": {"agree": 1, "disagree": 0}, "mean_difference": -0.035, "mean_absolute_difference_as_percent_of_the_mean_size": 2.9, "mean_absolute_difference_in_changes_between_members_as_percent_of_their_mean_size": 2.0}}}, {"quantity": "the barrier at the bond with the lowest top, in eV", "methods_and_checks": ["Plane-wave PAW DFT in VASP 6.6.1, at Γ, in periodic amorphous cells with no surface, which a learned potential quenched or annealed and DFT relaxed. The learned potential PET-MAD searched the bonds, and r²SCAN+rVV10 repeated a few. The other methods are single points at its structures. A molecule H–Y splits across a bond M–X, to give M–Y and X–H. It reacts, with no second one to help it, and energies have no zero-point term. A top is a path's highest saddle, and its barrier counts from the lowest minimum found before it, inside the film. A lowest value is among the few bonds that DFT repeated, and a typical one is a mean over about three near the potential's median. Energies over the free gas include the strain of making room in a cell of fixed volume, which a surface would spare, and which can outweigh the bonds' own energies in a dense film or for a large molecule. At a metal, Y usually ends among several cations, of which M is only one and needn't be the nearest, so a film's different bonds can give much the same products. In a silicate X may have no second Si, so that the reaction there cuts no bridge between two Si. These reactions missed our thin check against measurements: the lowest energies of reaction were about 1.1 eV (530%) too low, the measured ones lay between our lowest and typical ones, and one of three orders was wrong. In small molecules all four functionals put such tops about 0.2 eV (15%) under CCSD(T)'s, so their agreement doesn't bound the error. A typical value is also unsure by about 0.2 eV (11 to 27%), from the choice of bonds. In films with a metal, a harder search moved values by up to 0.4 eV (about half their size), and a large molecule's typical ones by far more."], "members": [{"member": "Hf–O", "note": "M and X stay bonded.", "r²SCAN+rVV10": 1.01, "r²SCAN": 1.01, "rev-vdW-DF2": 1.0, "PBE0-D3(BJ)": 0.98}, {"member": "Si–O", "note": "M and X stay bonded.", "r²SCAN+rVV10": 1.27, "r²SCAN": 1.28, "rev-vdW-DF2": 1.17, "PBE0-D3(BJ)": 1.27}], "agreement": {"margin": 0.1, "all methods": {"on_each_member's_sign": {"agree": 2, "disagree": 0}, "on_each_pair's_order": {"agree": 1, "disagree": 0}}, "r²SCAN against r²SCAN+rVV10": {"on_each_member's_sign": {"agree": 2, "disagree": 0}, "on_each_pair's_order": {"agree": 1, "disagree": 0}, "mean_difference": 0.005, "mean_absolute_difference_as_percent_of_the_mean_size": 0.4, "mean_absolute_difference_in_changes_between_members_as_percent_of_their_mean_size": 3.8}, "rev-vdW-DF2 against r²SCAN+rVV10": {"on_each_member's_sign": {"agree": 2, "disagree": 0}, "on_each_pair's_order": {"agree": 1, "disagree": 0}, "mean_difference": -0.055, "mean_absolute_difference_as_percent_of_the_mean_size": 4.8, "mean_absolute_difference_in_changes_between_members_as_percent_of_their_mean_size": 34.6}, "PBE0-D3(BJ) against r²SCAN+rVV10": {"on_each_member's_sign": {"agree": 2, "disagree": 0}, "on_each_pair's_order": {"agree": 1, "disagree": 0}, "mean_difference": -0.015, "mean_absolute_difference_as_percent_of_the_mean_size": 1.3, "mean_absolute_difference_in_changes_between_members_as_percent_of_their_mean_size": 11.5}}}, {"quantity": "the lowest energy of reaction, in eV", "methods_and_checks": ["Plane-wave PAW DFT in VASP 6.6.1, at Γ, in periodic amorphous cells with no surface, which a learned potential quenched or annealed and DFT relaxed. The learned potential PET-MAD searched the bonds, and r²SCAN+rVV10 repeated a few. The other methods are single points at its structures. A molecule H–Y splits across a bond M–X, to give M–Y and X–H. It reacts, with no second one to help it, and energies have no zero-point term. A top is a path's highest saddle, and its barrier counts from the lowest minimum found before it, inside the film. A lowest value is among the few bonds that DFT repeated, and a typical one is a mean over about three near the potential's median. Energies over the free gas include the strain of making room in a cell of fixed volume, which a surface would spare, and which can outweigh the bonds' own energies in a dense film or for a large molecule. At a metal, Y usually ends among several cations, of which M is only one and needn't be the nearest, so a film's different bonds can give much the same products. In a silicate X may have no second Si, so that the reaction there cuts no bridge between two Si. These reactions missed our thin check against measurements: the lowest energies of reaction were about 1.1 eV (530%) too low, the measured ones lay between our lowest and typical ones, and one of three orders was wrong. In small molecules all four functionals put such tops about 0.2 eV (15%) under CCSD(T)'s, so their agreement doesn't bound the error. A typical value is also unsure by about 0.2 eV (11 to 27%), from the choice of bonds. In films with a metal, a harder search moved values by up to 0.4 eV (about half their size), and a large molecule's typical ones by far more."], "members": [{"member": "Hf–O", "note": "M and X stay bonded.", "r²SCAN+rVV10": 0.17, "r²SCAN": 0.28, "rev-vdW-DF2": 0.23, "PBE0-D3(BJ)": 0.08}, {"member": "Si–O", "note": "M and X stay bonded.", "r²SCAN+rVV10": 0.2, "r²SCAN": 0.31, "rev-vdW-DF2": 0.26, "PBE0-D3(BJ)": 0.06}], "agreement": {"margin": 0.1, "all methods": {"on_each_member's_sign": {"agree": 0, "disagree": 0, "too_close_to_tell": 2}, "on_each_pair's_order": {"agree": 0, "disagree": 0, "too_close_to_tell": 1}}, "r²SCAN against r²SCAN+rVV10": {"on_each_member's_sign": {"agree": 2, "disagree": 0}, "on_each_pair's_order": {"agree": 0, "disagree": 0, "too_close_to_tell": 1}, "mean_difference": 0.11, "mean_absolute_difference_as_percent_of_the_mean_size": 59.5, "mean_absolute_difference_in_changes_between_members_as_percent_of_their_mean_size": null}, "rev-vdW-DF2 against r²SCAN+rVV10": {"on_each_member's_sign": {"agree": 2, "disagree": 0}, "on_each_pair's_order": {"agree": 0, "disagree": 0, "too_close_to_tell": 1}, "mean_difference": 0.06, "mean_absolute_difference_as_percent_of_the_mean_size": 32.4, "mean_absolute_difference_in_changes_between_members_as_percent_of_their_mean_size": null}, "PBE0-D3(BJ) against r²SCAN+rVV10": {"on_each_member's_sign": {"agree": 0, "disagree": 0, "too_close_to_tell": 2}, "on_each_pair's_order": {"agree": 0, "disagree": 0, "too_close_to_tell": 1}, "mean_difference": -0.115, "mean_absolute_difference_as_percent_of_the_mean_size": 62.2, "mean_absolute_difference_in_changes_between_members_as_percent_of_their_mean_size": null}}}, {"quantity": "a typical top over the free gas, in eV", "methods_and_checks": ["Plane-wave PAW DFT in VASP 6.6.1, at Γ, in periodic amorphous cells with no surface, which a learned potential quenched or annealed and DFT relaxed. The learned potential PET-MAD searched the bonds, and r²SCAN+rVV10 repeated a few. The other methods are single points at its structures. A molecule H–Y splits across a bond M–X, to give M–Y and X–H. It reacts, with no second one to help it, and energies have no zero-point term. A top is a path's highest saddle, and its barrier counts from the lowest minimum found before it, inside the film. A lowest value is among the few bonds that DFT repeated, and a typical one is a mean over about three near the potential's median. Energies over the free gas include the strain of making room in a cell of fixed volume, which a surface would spare, and which can outweigh the bonds' own energies in a dense film or for a large molecule. At a metal, Y usually ends among several cations, of which M is only one and needn't be the nearest, so a film's different bonds can give much the same products. In a silicate X may have no second Si, so that the reaction there cuts no bridge between two Si. These reactions missed our thin check against measurements: the lowest energies of reaction were about 1.1 eV (530%) too low, the measured ones lay between our lowest and typical ones, and one of three orders was wrong. In small molecules all four functionals put such tops about 0.2 eV (15%) under CCSD(T)'s, so their agreement doesn't bound the error. A typical value is also unsure by about 0.2 eV (11 to 27%), from the choice of bonds. In films with a metal, a harder search moved values by up to 0.4 eV (about half their size), and a large molecule's typical ones by far more."], "members": [{"member": "Hf–O", "note": "It's over 3 bonds. M and X stay bonded at 3 of them.", "r²SCAN+rVV10": 1.86, "r²SCAN": 1.99, "rev-vdW-DF2": 1.93, "PBE0-D3(BJ)": 1.77}, {"member": "Si–O", "note": "It's over 3 bonds. M and X stay bonded at 1 of them. A doubt at one of them: The path's stretches weren't all joined by saddles' own descents, so it may have a further hump. A doubt at one of them: The path's stretches weren't all joined by saddles' own descents, so it may have a further hump.", "r²SCAN+rVV10": 2.56, "r²SCAN": 2.69, "rev-vdW-DF2": 2.51, "PBE0-D3(BJ)": 2.55}], "agreement": {"margin": 0.1, "all methods": {"on_each_member's_sign": {"agree": 2, "disagree": 0}, "on_each_pair's_order": {"agree": 1, "disagree": 0}}, "r²SCAN against r²SCAN+rVV10": {"on_each_member's_sign": {"agree": 2, "disagree": 0}, "on_each_pair's_order": {"agree": 1, "disagree": 0}, "mean_difference": 0.13, "mean_absolute_difference_as_percent_of_the_mean_size": 5.9, "mean_absolute_difference_in_changes_between_members_as_percent_of_their_mean_size": 0.0}, "rev-vdW-DF2 against r²SCAN+rVV10": {"on_each_member's_sign": {"agree": 2, "disagree": 0}, "on_each_pair's_order": {"agree": 1, "disagree": 0}, "mean_difference": 0.01, "mean_absolute_difference_as_percent_of_the_mean_size": 2.7, "mean_absolute_difference_in_changes_between_members_as_percent_of_their_mean_size": 17.1}, "PBE0-D3(BJ) against r²SCAN+rVV10": {"on_each_member's_sign": {"agree": 2, "disagree": 0}, "on_each_pair's_order": {"agree": 1, "disagree": 0}, "mean_difference": -0.05, "mean_absolute_difference_as_percent_of_the_mean_size": 2.3, "mean_absolute_difference_in_changes_between_members_as_percent_of_their_mean_size": 11.4}}}, {"quantity": "a typical energy of reaction, in eV", "methods_and_checks": ["Plane-wave PAW DFT in VASP 6.6.1, at Γ, in periodic amorphous cells with no surface, which a learned potential quenched or annealed and DFT relaxed. The learned potential PET-MAD searched the bonds, and r²SCAN+rVV10 repeated a few. The other methods are single points at its structures. A molecule H–Y splits across a bond M–X, to give M–Y and X–H. It reacts, with no second one to help it, and energies have no zero-point term. A top is a path's highest saddle, and its barrier counts from the lowest minimum found before it, inside the film. A lowest value is among the few bonds that DFT repeated, and a typical one is a mean over about three near the potential's median. Energies over the free gas include the strain of making room in a cell of fixed volume, which a surface would spare, and which can outweigh the bonds' own energies in a dense film or for a large molecule. At a metal, Y usually ends among several cations, of which M is only one and needn't be the nearest, so a film's different bonds can give much the same products. In a silicate X may have no second Si, so that the reaction there cuts no bridge between two Si. These reactions missed our thin check against measurements: the lowest energies of reaction were about 1.1 eV (530%) too low, the measured ones lay between our lowest and typical ones, and one of three orders was wrong. In small molecules all four functionals put such tops about 0.2 eV (15%) under CCSD(T)'s, so their agreement doesn't bound the error. A typical value is also unsure by about 0.2 eV (11 to 27%), from the choice of bonds. In films with a metal, a harder search moved values by up to 0.4 eV (about half their size), and a large molecule's typical ones by far more."], "members": [{"member": "Hf–O", "note": "It's over 3 bonds. M and X stay bonded at 3 of them.", "r²SCAN+rVV10": 1.34, "r²SCAN": 1.47, "rev-vdW-DF2": 1.4, "PBE0-D3(BJ)": 1.24}, {"member": "Si–O", "note": "It's over 3 bonds. M and X stay bonded at 1 of them.", "r²SCAN+rVV10": 1.5, "r²SCAN": 1.62, "rev-vdW-DF2": 1.45, "PBE0-D3(BJ)": 1.42}], "agreement": {"margin": 0.1, "all methods": {"on_each_member's_sign": {"agree": 2, "disagree": 0}, "on_each_pair's_order": {"agree": 0, "disagree": 0, "too_close_to_tell": 1}}, "r²SCAN against r²SCAN+rVV10": {"on_each_member's_sign": {"agree": 2, "disagree": 0}, "on_each_pair's_order": {"agree": 1, "disagree": 0}, "mean_difference": 0.125, "mean_absolute_difference_as_percent_of_the_mean_size": 8.8, "mean_absolute_difference_in_changes_between_members_as_percent_of_their_mean_size": 6.2}, "rev-vdW-DF2 against r²SCAN+rVV10": {"on_each_member's_sign": {"agree": 2, "disagree": 0}, "on_each_pair's_order": {"agree": 0, "disagree": 0, "too_close_to_tell": 1}, "mean_difference": 0.005, "mean_absolute_difference_as_percent_of_the_mean_size": 3.9, "mean_absolute_difference_in_changes_between_members_as_percent_of_their_mean_size": 68.7}, "PBE0-D3(BJ) against r²SCAN+rVV10": {"on_each_member's_sign": {"agree": 2, "disagree": 0}, "on_each_pair's_order": {"agree": 1, "disagree": 0}, "mean_difference": -0.09, "mean_absolute_difference_as_percent_of_the_mean_size": 6.3, "mean_absolute_difference_in_changes_between_members_as_percent_of_their_mean_size": 12.5}}}]}